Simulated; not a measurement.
{"formula": "BiSb3S6", "space_group": "P2_1/m", "property": "pair of antisites", "of": {"defect": "Bi and Sb on each other's sites", "charge": 0}, "method": {"name": "r²SCAN+rVV10 supercell, relaxed in a fixed cell", "program": "dft", "known_error": "It wasn't checked against measurement; in our tests larger cells changed it by up to 0.52 eV, and may change it by more where the two atoms aren't neighbours or leave their sites."}, "notes": ["Two nearby atoms of unlike elements, from among Bi and Sb, were exchanged in a supercell of 60 atoms that repeats every 11.3 Å, and all atoms were relaxed in the fixed cell.", "Only the neutral defect was calculated, though in a crystal with a gap a charged one may cost less.", "An element's sites are numbered in the order in which the structure lists them.", "The values leave out spin–orbit coupling.", "The remaining notes are on the crystal's structure and ground state.", "Without spin–orbit coupling, a narrow gap in r²SCAN+rVV10 of a compound of Sb, Te, Hg or Tl can be too wide as well as too narrow.", "With spin–orbit coupling a gap in r²SCAN+rVV10 is usually too narrow, so it needn't be nearer the real one than the gap without."], "structure": {"cell": {"a": 11.314, "b": 3.868, "c": 11.591, "beta": 100.21}, "sites": [["Bi", "2e", 0.1803, 0.25, 0.0144], ["Sb", "2e", 0.3419, 0.25, 0.4112], ["Sb", "2e", 0.5783, 0.25, 0.1589], ["Sb", "2e", 0.9665, 0.25, 0.6916], ["S", "2e", 0.1245, 0.25, 0.4525], ["S", "2e", 0.2715, 0.25, 0.7945], ["S", "2e", 0.62, 0.25, 0.4437], ["S", "2e", 0.6159, 0.25, 0.9572], ["S", "2e", 0.7844, 0.25, 0.7751], ["S", "2e", 0.9591, 0.25, 0.1152]], "relaxed_in": "r²SCAN+rVV10", "starting_structure": "a calculated one from the Alexandria database"}, "values": {"energy_to_exchange_two_nearby_atoms_eV": 0.14}, "ground_state": {"method": "r²SCAN+rVV10", "program": "dft", "energy_above_hull_meV_per_atom": 22, "magnetic_order": "none"}, "notes_on_the_results": {"notes": ["The cheapest pair is Bi–Sb1 (4.64 Å), whose exchange takes 0.14 eV.", "The mean distance to the atoms that were nearest to each site goes from 2.94 to 2.96 Å with Sb on Bi's site (8 S, which end at 2.58 to 3.43 Å) and from 2.56 to 2.70 Å with Bi on Sb1's site (3 S). Those atoms are each site's nearest before the swap, and needn't be so afterwards.", "The crystal's gap in r²SCAN+rVV10 is 0.98 eV, and the swap leaves no level deep in it, and no free electrons or holes.", "One S lies 7.9 Å away, about as far as the supercell reaches, yet its bond to one Bi, which is 7.1 Å from the defect, goes from 2.91 to 3.04 Å. So the distortion may be that of the defect and its copies together, and a lone one's may differ. A learned potential (PET-OMat) gave DFT its first guesses, and found no other low minimum by pushing the atoms around this pair, leaving aside any in which it goes back. Also relaxed: Bi–Sb3 (4.49 Å), 0.02 eV higher; Bi–Sb3 (4.08 Å), 0.04 eV higher; Bi–Sb2 (4.52 Å), 0.13 eV higher; Bi–Sb2 (4.14 Å), 0.13 eV higher."]}, "run_times": {"this_property": ["The learned potential PET-OMat, relaxations of a supercell with an antisite pair (60 atoms, 5 defect positions): 27 s on 16 vCPUs (Intel Xeon).", "r²SCAN+rVV10 relaxation in a fixed cell, 4 runs (60 atoms, 8 k-points): from 92 s (7 steps) to 3.9 min (8 steps) on 4 vCPUs, summing to 11 min.", "r²SCAN+rVV10 relaxation in a fixed cell (60 atoms, 8 k-points, 7 steps): 5 s on one H100 GPU.", "r²SCAN+rVV10 relaxation in a fixed cell (60 atoms, 8 k-points, 6 steps): 32 s on 16 vCPUs (AMD EPYC).", "r²SCAN+rVV10 single point, 12 runs: from 22 s (20 atoms, 108 k-points) to 6.4 min (60 atoms, 8 k-points, spin-polarised) on 4 vCPUs, summing to 30 min.", "r²SCAN+rVV10 single point, 4 runs (60 atoms): from 48 s (8 k-points, spin-polarised) to 98 s (36 k-points) on 16 vCPUs (AMD EPYC), summing to 4.3 min.", "r²SCAN+rVV10 single point (60 atoms, 36 k-points): 6 s on one H100 GPU.", "Together these used 4.1 vCPU-hours and 11 s of an H100.", "Its runs, timed or not, include those on the perfect crystal."]}}